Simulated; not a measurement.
{"formula": "Ra2FePuO6", "space_group": "Fm-3m", "property": "effective masses", "method": {"name": "r²SCAN+U without spin–orbit coupling or phonons, as the bare bands' conductivity masses, averaged over each edge's carriers at 300 K", "program": "The DFT code and BoltzTraP2 26.3.1"}, "notes": ["The distance to the next band is the least at one k-point, among the states within 0.1 eV of the edge.", "The masses are averaged over magnetic domains.", "A density-of-states mass is that of one band with both spins which would hold as many carriers.", "The moments are held in their order, which a real crystal may have lost at 300 K. Another order, even of nearly the same energy, can halve or double a heavy mass.", "These masses can depend strongly on the U, and with the same U two codes differed by a quarter in one of our tests. Real carriers in such a crystal may hop as small polarons, which are left out.", "In reality an actinide's 5f bands are much changed by spin–orbit coupling and by correlation, which are left out, so the figures for any edge that is made of them are only a rough guide.", "The remaining notes are on the crystal's structure and ground state.", "Nearly all the compounds of Ra from which the hull is built are copies of like elements' compounds, so a missing competing phase is likelier than usual.", "A partly filled 5f shell has several states in r²SCAN, and a calculation can end in one that is up to 0.1 eV per atom above the lowest, with another gap and another ranking of the magnetic orders.", "r²SCAN puts the filled 5f levels of plutonium too high and the empty ones too low, so the real gap may be much wider than r²SCAN's, as it was by 1.5 to 2 eV in our tests of three dioxides.", "r²SCAN+U can choose the wrong magnetic order, or give one to a crystal that really has none."], "caution": "Some of these results are doubtful; see the notes after them.", "values": {"electron_mass_mₑ": 34, "electron_density_of_states_mass_mₑ": 23, "effective_density_of_conduction_states_at_300_K_per_cm3": 2.7e+21, "conduction_bottom_at": "X", "distance_to_the_next_conduction_band_of_its_spin_eV": 0.29, "distance_to_the_conduction_bottom_of_the_other_spin_eV": 0.59, "hole_mass_mₑ": 4.7, "hole_density_of_states_mass_mₑ": 5.0, "effective_density_of_valence_states_at_300_K_per_cm3": 2.8e+20, "valence_top_at": "L", "distance_to_the_next_valence_band_of_its_spin_eV": 0.07, "distance_to_the_valence_top_of_the_other_spin_eV": 1.06}, "structure": {"cell": {"a": 8.431}, "sites": [["Ra", "8c", 0.25, 0.25, 0.25], ["Fe", "4a", 0, 0, 0], ["Pu", "4b", 0.5, 0.5, 0.5], ["O", "24e", 0.2446, 0, 0]], "relaxed_in": "r²SCAN+U (U = 2.5 eV on Fe)", "starting_structure": "a guess, made by putting other elements into another crystal's structure, with its cell estimated from like compounds, by learned potentials and a fit to DFT's volumes"}, "ground_state": {"method": "r²SCAN+U", "program": "dft", "energy_above_hull_meV_per_atom": 0, "magnetic_order": "ferromagnetic"}, "notes_on_the_results": {"notes": ["HSE06 puts a band edge in another valley, so the masses may differ from these.", "The gap of these bands, 0.93 eV, is well under HSE06's, 2.70, so their edges may be other states than the real ones, or have other shapes.", "The remaining notes are on the crystal's structure and ground state.", "The ground state's moments on plutonium are the spins alone, without the orbital moments that spin–orbit coupling brings. The real moments on plutonium, and their order, may be quite different, or they may vanish."], "on_the_method": {"known_error": "We have no test on magnets or on bands as narrow as its electrons' and holes', whose masses depend strongly on the functional and the U, and whose real carriers often hop as small polarons."}}, "run_times": {"this_property": ["r²SCAN+U single point with band energies, 8 runs (10 atoms, 7×7×7 k-mesh, spin-polarised): from 45 s to 1.9 min (both of those: bands at 320 k-points) on 16 vCPUs (Intel Xeon), summing to 9.2 min.", "BoltzTraP2, band interpolation and Boltzmann transport (10 atoms, 5 bands, 254 irreducible k-points): 5 s on 4 vCPUs (AMD EPYC).", "Together these used 2.5 vCPU-hours."]}}